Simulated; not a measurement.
{"film": "amorphous LaAlO₃", "guest": "Nb", "method": "Plane-wave PAW DFT in our DFT code, at Γ, in fixed periodic cells with one added atom of the guest. Many starts were proposed by a learned potential, and r²SCAN found every structure here, with a cutoff of 330 eV, coarse grids and a held total spin. Energies are single points at those structures, with a free spin and the program's search for lower electronic states, in r²SCAN, r²SCAN+rVV10 and PBEsol at 570 eV, and in HSE06 and DD-PBE0 at 510 eV. (The cutoffs are smooth, and the program's warnings quote their upper ends, 10% higher.) Another method may prefer another site, spin or path than r²SCAN's. DD-PBE0 is PBE0 with 1/ε∞ of exact exchange, here 0.29. A full shell with a wide gap was tested for a magnetic state only in r²SCAN. There is no spin–orbit coupling, and no thermal or zero-point term. A cell's highest filled and lowest empty Kohn–Sham levels are given where they lie at the guest, shifted for its images, which can put them outside the gap.", "cells": "The film is modelled by 6 periodic cells, with no surface, which were chosen from 8 for a low energy and a wide gap. First the learned potential PET-MAD-S 1.6 quenched them from the melt at a median rate of about 60 K/ps, with springs to keep hot anions from pairing. r²SCAN, in an earlier build of our DFT code, then aged each by keeping whichever of over 100 local disturbances lowered it, and r²SCAN+rVV10 relaxed it to zero stress. This record uses 2 of them.", "check_against_measurements": "We found no measured energy of solution or charge level to check these against. Ten ions' bonds in silica, two silicate glasses and As₂Se₃ were a mean of 3.7% from those in X-ray absorption, and mostly too long, which missed our mark of 3%. The measured ions have compensating charges nearby, which these lack, and six are in a glass of another composition.", "known_errors": "Cells scatter by a median 0.14 eV, and in 10 trials another seed's first search moved the stablest energy by a mean of 0.15 eV (each about 6% of a typical one), and at worst by 0.65 eV. In cells four times as large, 9 energies at charge +1 moved by a mean of 0.02 eV (about 1%), 16 at +2 by 0.10 eV (2%), and 10 at higher charges by 0.25 eV (5%), and at worst by 0.53 eV. About a tenth of charged sites have a potential that is centred away from the guest, and can be further off. VASP's r²SCAN, at the same structures, differed from 21 energies of solution by a mean of 0.04 eV (1.5%). A search twice as hard found a site over 0.1 eV lower for 16 of 81 charges, and ended that much higher for 3. Real films have rarer and deeper sites, and other defects, than a few small cells do, and their density may differ.", "film_alone": {"atoms_in_a_cell": {"Al": 21, "La": 21, "O": 63}, "density_g_per_cm3": 4.99, "r²SCAN_permittivity_at_Γ_as_a_median_of_three_cells": {"static": 16.14, "optical": 3.48}, "gap_at_Γ_eV": {"r²SCAN": 4.15, "r²SCAN+rVV10": 4.06, "PBEsol": 3.61, "HSE06": 5.2, "DD-PBE0": 6.3}}, "definitions": "An energy of solution is that of moving one atom from its own crystal (bcc Nb, relaxed in each semilocal method on a dense mesh), or from the vacuum, to the lowest site found in a cell. Any electrons go to or from the middle of that method's gap. A real contact sets another Fermi level, and each eV higher adds the charge × 1 eV, so a negative energy needn't mean that the metal dissolves. A charge is the whole cell's, and needn't be the guest's oxidation state. Its images are corrected by Kumagai and Oba's scheme. Charges from 0 to +5 were tried. A learned potential relaxed over 100 starts in a cell, in its voids and its bonds, and at each charge r²SCAN relaxed the lowest few and some others. In cell 1 r²SCAN also started from low sites found there for Au, Fe and Ta. In cell 2 r²SCAN also started from low sites found there for Ta, Ru and Mg. The guest replaces no atom, so a slow reaction with the film could end lower. A charge has values only if r²SCAN leaves no loose electron, hole or spin in the film in at least half of the cells, though the film's own bonds may take up or give a pair of electrons. A level under 0 or over the gap lies in a band. Two of the film's atoms count as bonded up to 0.33 Å over their covalent radii's sum, unless both are Si, Ge, B or P and they share two or more N, O or C neighbours. A bond is listed as broken or made only if their distance also changes by over 0.5 Å, and a metal's contacts with metals, Si or Ge aren't listed.", "stablest_charge_at_mid-gap": {"r²SCAN": "+5", "r²SCAN+rVV10": "+5", "PBEsol": "+5", "HSE06": "+5", "DD-PBE0": "+5"}, "its_mean_energy_of_solution_eV": {"from_its_crystal": {"r²SCAN": -1.73, "r²SCAN+rVV10": -2.07, "PBEsol": -1.91}, "from_the_free_atom": {"r²SCAN": -8.15, "r²SCAN+rVV10": -8.83, "PBEsol": -9.62, "HSE06": -8.71, "DD-PBE0": -9.01}}, "references'_moments_μB": {"the_free_atom": 5.0}, "mean_charge_levels_over_the_valence_edge_eV": {"r²SCAN": {"+5/+4": 2.34, "+4/+2": 2.96, "+2/+1": 3.25, "+1/0": 3.81}, "r²SCAN+rVV10": {"+5/+4": 2.33, "+4/+2": 2.95, "+2/+1": 3.22, "+1/0": 3.79}, "PBEsol": {"+5/+4": 2.28, "+4/+3": 2.77, "+3/+2": 2.94, "+2/+1": 3.04, "+1/0": 3.38}, "HSE06": {"+5/+4": 2.95, "+4/+2": 3.73, "+2/+1": 4.06, "+1/0": 4.57}, "DD-PBE0": {"+5/+4": 3.51, "+4/+2": 4.35, "+2/+1": 4.67, "+1/0": 5.23}}, "methods_agree_on": {"the_stablest_charge": true, "the_sign_from_its_crystal": true, "the_sign_from_the_free_atom": true}, "by_charge": {"0": {"mean_from_its_crystal_eV": {"r²SCAN": 3.22, "r²SCAN+rVV10": 3.0, "PBEsol": 3.46}, "mean_from_the_free_atom_eV": {"r²SCAN": -3.2, "r²SCAN+rVV10": -3.76, "PBEsol": -4.25, "HSE06": -2.67, "DD-PBE0": -2.64}, "r²SCAN_lowest_sites": {"cell 1": {"from_its_crystal_eV": 3.43, "film's_bonds_changed": {"broken": {"Al–O": 1, "La–O": 8}, "made": {"La–O": 11}}, "neighbours_Å": "O 2.19, O 2.23, O 2.23, O 2.34, O 2.36", "guest's_Bader_charge_e": 1.15, "cell's_moment_μB": 3.0, "guest's_Hirshfeld_moment_μB": 2.46, "atoms_within_3.6_Å_of_the_guest_xyz": "O -0.11 -1.82 -1.22; O -0.39 1.83 1.21; O 0.59 -0.68 2.04; O -2.33 -0.09 -0.18; O -0.44 0.95 -2.12; La -1.68 2.61 -0.55; La 1.78 2.21 1.75; Al 2.17 -1.40 2.11; La -1.56 -1.56 2.53; Al 0.98 1.82 -2.70; O 1.53 2.76 -1.30; La -2.06 -0.79 -2.63; Al -0.97 -3.27 -0.78"}, "cell 2": {"from_its_crystal_eV": 3.01, "film's_bonds_changed": {"broken": {"Al–O": 2, "La–O": 10}, "made": {"Al–O": 3, "La–O": 10}}, "neighbours_Å": "O 1.95, O 2.01, O 2.13, O 2.81", "guest's_Bader_charge_e": 0.76, "cell's_moment_μB": 1.0, "guest's_Hirshfeld_moment_μB": 0.38, "highest_filled_level": {"over_the_film's_valence_edge_eV": 3.08, "share_on_the_guest": 0.53}, "atoms_within_3.6_Å_of_the_guest_xyz": "O 1.51 0.38 -1.17; O -1.26 1.00 1.21; O -0.97 -1.64 0.94; O 0.78 -2.38 -1.28; Al 1.66 -1.13 -2.08; Al 0.05 -2.74 1.84; La -2.56 2.23 -0.21; La 1.59 2.79 -1.14; La 0.08 2.64 2.18; La -1.50 -2.99 -1.21"}}}, "+1": {"mean_from_its_crystal_eV": {"r²SCAN": 1.49, "r²SCAN+rVV10": 1.24, "PBEsol": 1.89}, "mean_from_the_free_atom_eV": {"r²SCAN": -4.93, "r²SCAN+rVV10": -5.52, "PBEsol": -5.82, "HSE06": -4.64, "DD-PBE0": -4.71}, "r²SCAN_lowest_sites": {"cell 1": {"from_its_crystal_eV": 1.42, "charge_correction_in_that_eV": 0.05, "film's_bonds_changed": {"broken": {"Al–O": 1, "La–O": 8}, "made": {"La–O": 12}}, "neighbours_Å": "O 2.19, O 2.22, O 2.24, O 2.33, O 2.34", "guest's_Bader_charge_e": 1.17, "cell's_moment_μB": 4.0, "guest's_Hirshfeld_moment_μB": 2.45, "highest_filled_level": {"over_the_film's_valence_edge_eV": 2.94, "share_on_the_guest": 0.62}, "atoms_within_3.6_Å_of_the_guest_xyz": "O -0.11 -1.81 -1.23; O 0.57 -0.68 2.03; O -0.44 1.86 1.17; O -2.32 -0.16 -0.13; O -0.39 0.94 -2.11; La -1.76 2.55 -0.58; La 1.77 2.24 1.64; Al 2.16 -1.39 2.08; La -1.58 -1.57 2.48; Al 1.03 1.81 -2.66; La -2.05 -0.77 -2.59; O 1.57 2.76 -1.27; Al -0.98 -3.27 -0.80"}, "cell 2": {"from_its_crystal_eV": 1.56, "charge_correction_in_that_eV": 0.11, "film's_bonds_changed": {"broken": {"Al–O": 2, "La–O": 10}, "made": {"Al–O": 3, "La–O": 11}}, "neighbours_Å": "O 1.98, O 2.00, O 2.12, O 2.37", "guest's_Bader_charge_e": 1.09, "cell's_moment_μB": 2.0, "guest's_Hirshfeld_moment_μB": 1.15, "highest_filled_level": {"over_the_film's_valence_edge_eV": 2.76, "share_on_the_guest": 0.45}, "lowest_empty_level": {"over_the_film's_valence_edge_eV": 3.94, "share_on_the_guest": 0.57}, "atoms_within_3.6_Å_of_the_guest_xyz": "O 1.52 0.54 -1.15; O -1.23 1.08 1.15; O -1.05 -1.57 0.95; O 0.58 -1.98 -1.15; Al 1.64 -0.97 -2.06; Al -0.05 -2.66 1.89; La -1.62 -2.85 -1.23; La -2.65 2.28 -0.21; La 0.05 2.87 2.05"}}}, "+2": {"mean_from_its_crystal_eV": {"r²SCAN": 0.31, "r²SCAN+rVV10": 0.06, "PBEsol": 0.65}, "mean_from_the_free_atom_eV": {"r²SCAN": -6.11, "r²SCAN+rVV10": -6.7, "PBEsol": -7.05, "HSE06": -6.1, "DD-PBE0": -6.24}, "r²SCAN_lowest_sites": {"cell 1": {"from_its_crystal_eV": 0.19, "charge_correction_in_that_eV": 0.31, "film's_bonds_changed": {"broken": {"Al–O": 1, "La–O": 9}, "made": {"La–O": 12}}, "neighbours_Å": "O 2.07, O 2.08, O 2.13, O 2.23, O 2.37", "guest's_Bader_charge_e": 1.58, "cell's_moment_μB": 3.0, "guest's_Hirshfeld_moment_μB": 1.89, "highest_filled_level": {"over_the_film's_valence_edge_eV": 2.41, "share_on_the_guest": 0.57}, "lowest_empty_level": {"over_the_film's_valence_edge_eV": 3.55, "share_on_the_guest": 0.59}, "atoms_within_3.6_Å_of_the_guest_xyz": "O 0.48 -0.77 1.87; O -0.11 -1.72 -1.17; O -0.45 1.84 0.97; O -0.40 1.02 -1.94; O -2.36 -0.16 -0.13; Al 2.13 -1.33 2.05; La 1.76 2.40 1.52; La -1.93 2.69 -0.59; Al 1.00 1.88 -2.60; La -2.10 -0.66 -2.60; La -1.67 -1.56 2.52; Al -1.02 -3.19 -0.81; O 1.58 2.85 -1.23"}, "cell 2": {"from_its_crystal_eV": 0.43, "charge_correction_in_that_eV": 0.45, "film's_bonds_changed": {"broken": {"La–O": 4}, "made": {"La–O": 4}}, "neighbours_Å": "O 1.90, O 2.04, O 2.09, O 2.15, O 2.52", "guest's_Bader_charge_e": 1.55, "cell's_moment_μB": 1.0, "guest's_Hirshfeld_moment_μB": 0.61, "highest_filled_level": {"over_the_film's_valence_edge_eV": 2.29, "share_on_the_guest": 0.56}, "lowest_empty_level": {"over_the_film's_valence_edge_eV": 3.64, "share_on_the_guest": 0.44}, "atoms_within_3.6_Å_of_the_guest_xyz": "O -0.35 0.00 -1.86; O 1.94 0.55 -0.28; O -0.20 1.16 1.72; O -2.12 0.36 0.11; O 1.37 -1.38 1.60; Al -1.90 0.74 1.83; Al 2.69 -0.83 0.54; La 0.59 3.15 0.34; Al -0.28 -1.10 -3.23; La 0.54 -3.40 0.20; La -2.30 1.72 -1.97; La 2.11 1.14 -2.65"}}}, "+3": {"mean_from_its_crystal_eV": {"r²SCAN": -0.56, "r²SCAN+rVV10": -0.85, "PBEsol": -0.48}, "mean_from_the_free_atom_eV": {"r²SCAN": -6.98, "r²SCAN+rVV10": -7.61, "PBEsol": -8.18, "HSE06": -7.16, "DD-PBE0": -7.35}, "r²SCAN_lowest_sites": {"cell 1": {"from_its_crystal_eV": -0.56, "charge_correction_in_that_eV": 0.77, "film's_bonds_changed": {"broken": {"Al–O": 1, "La–O": 8}, "made": {"La–O": 12}}, "neighbours_Å": "O 1.95, O 2.05, O 2.12, O 2.13, O 2.27", "guest's_Bader_charge_e": 2.01, "cell's_moment_μB": 2.0, "guest's_Hirshfeld_moment_μB": 1.36, "highest_filled_level": {"over_the_film's_valence_edge_eV": 1.92, "share_on_the_guest": 0.62}, "lowest_empty_level": {"over_the_film's_valence_edge_eV": 3.11, "share_on_the_guest": 0.5}, "atoms_within_3.6_Å_of_the_guest_xyz": "O 0.70 -0.80 1.64; O 0.11 -1.64 -1.22; O -0.28 1.90 0.90; O -2.11 0.10 -0.29; O -0.21 1.07 -1.99; Al 2.36 -1.31 1.94; La -1.71 2.78 -0.72; Al -0.81 -3.13 -0.92; La -1.90 -0.57 -2.74; La -1.46 -1.65 2.60; La 1.94 2.52 1.42; Al 1.18 1.92 -2.68"}, "cell 2": {"from_its_crystal_eV": -0.55, "charge_correction_in_that_eV": 0.9, "film's_bonds_changed": {"broken": {"Al–O": 1, "La–O": 18}, "made": {"Al–O": 2, "La–O": 16}}, "neighbours_Å": "O 1.93, O 2.01, O 2.03, O 2.03, O 2.23, O 2.47", "guest's_Bader_charge_e": 2.17, "cell's_moment_μB": 0, "highest_filled_level": {"over_the_film's_valence_edge_eV": 1.58, "share_on_the_guest": 0.3}, "atoms_within_3.6_Å_of_the_guest_xyz": "O -0.89 -1.71 -0.07; O 0.89 1.77 0.31; O 1.82 -0.49 -0.74; O -0.43 0.59 -1.90; O -2.10 0.72 0.12; O 1.26 -1.33 1.65; Al -1.66 1.03 1.82; Al 2.72 -1.24 0.62; Al -0.36 -0.47 -3.31; La 2.17 1.51 -2.15; La -3.27 -1.38 0.37; O 0.06 -2.12 -2.91"}}}, "+4": {"mean_from_its_crystal_eV": {"r²SCAN": -1.46, "r²SCAN+rVV10": -1.77, "PBEsol": -1.44}, "mean_from_the_free_atom_eV": {"r²SCAN": -7.88, "r²SCAN+rVV10": -8.53, "PBEsol": -9.15, "HSE06": -8.36, "DD-PBE0": -8.64}, "r²SCAN_lowest_sites": {"cell 1": {"from_its_crystal_eV": -1.45, "charge_correction_in_that_eV": 1.19, "film's_bonds_changed": {"broken": {"Al–O": 2, "La–O": 16}, "made": {"Al–O": 3, "La–O": 18}}, "neighbours_Å": "O 1.84, O 2.08, O 2.08, O 2.13, O 2.16, O 2.29", "guest's_Bader_charge_e": 2.47, "cell's_moment_μB": 1.0, "guest's_Hirshfeld_moment_μB": 0.72, "highest_filled_level": {"over_the_film's_valence_edge_eV": 2.19, "share_on_the_guest": 0.61}, "atoms_within_3.6_Å_of_the_guest_xyz": "O 1.77 0.29 -0.44; O 0.39 -0.86 1.85; O -2.07 -0.01 -0.17; O -0.26 1.86 1.01; O -0.10 -1.73 -1.28; O -0.32 1.02 -2.02; Al 2.08 -1.34 2.05; Al 0.97 2.21 -2.23; La -1.94 2.61 -0.75; La -1.98 -0.71 -2.66; La 2.09 2.51 1.27; Al -3.43 0.24 1.01; La -1.62 -2.06 2.47"}, "cell 2": {"from_its_crystal_eV": -1.48, "charge_correction_in_that_eV": 1.58, "film's_bonds_changed": {"broken": {"La–O": 17}, "made": {"Al–O": 1, "La–O": 13}}, "neighbours_Å": "O 1.86, O 2.00, O 2.00, O 2.09, O 2.23, O 2.58", "guest's_Bader_charge_e": 2.39, "cell's_moment_μB": 1.0, "guest's_Hirshfeld_moment_μB": 0.71, "highest_filled_level": {"over_the_film's_valence_edge_eV": 2.12, "share_on_the_guest": 0.6}, "atoms_within_3.6_Å_of_the_guest_xyz": "O -0.81 -1.67 -0.11; O 1.94 -0.04 -0.48; O -0.32 0.80 -1.81; O 0.25 1.60 1.33; O -2.05 0.82 0.25; O 1.32 -1.27 1.82; Al -1.49 1.41 1.82; Al 2.76 -1.01 0.78; Al -0.25 -0.26 -3.23; O 0.21 -1.90 -2.81; La -3.22 -1.24 0.53; La 2.30 1.64 -2.21; La 0.54 -3.46 0.82"}}}, "+5": {"mean_from_its_crystal_eV": {"r²SCAN": -1.73, "r²SCAN+rVV10": -2.07, "PBEsol": -1.91}, "mean_from_the_free_atom_eV": {"r²SCAN": -8.15, "r²SCAN+rVV10": -8.83, "PBEsol": -9.62, "HSE06": -8.71, "DD-PBE0": -9.01}, "r²SCAN_lowest_sites": {"cell 1": {"from_its_crystal_eV": -1.78, "charge_correction_in_that_eV": 2.04, "film's_bonds_changed": {"broken": {"Al–O": 2, "La–O": 16}, "made": {"Al–O": 3, "La–O": 18}}, "neighbours_Å": "O 1.82, O 1.95, O 1.99, O 2.07, O 2.09, O 2.23", "guest's_Bader_charge_e": 2.85, "cell's_moment_μB": 0, "lowest_empty_level": {"over_the_film's_valence_edge_eV": 2.58, "share_on_the_guest": 0.56}, "atoms_within_3.6_Å_of_the_guest_xyz": "O 1.74 0.28 -0.47; O 0.37 -0.95 1.66; O -0.26 1.76 0.87; O -0.13 -1.66 -1.24; O -2.08 -0.01 -0.20; O -0.34 1.04 -1.94; Al 2.09 -1.35 1.99; Al 0.93 2.22 -2.25; La -2.02 2.64 -0.81; La -2.02 -0.66 -2.71; La 2.14 2.56 1.22; Al -3.43 0.24 0.98; Al -0.90 -3.27 -1.14; O 2.98 0.17 1.99"}, "cell 2": {"from_its_crystal_eV": -1.68, "charge_correction_in_that_eV": 2.52, "film's_bonds_changed": {"broken": {"La–O": 17}, "made": {"Al–O": 2, "La–O": 12}}, "neighbours_Å": "O 1.83, O 1.92, O 1.92, O 1.97, O 2.17, O 2.62", "guest's_Bader_charge_e": 2.79, "cell's_moment_μB": 0, "lowest_empty_level": {"over_the_film's_valence_edge_eV": 2.54, "share_on_the_guest": 0.59}, "atoms_within_3.6_Å_of_the_guest_xyz": "O -0.81 -1.64 0.02; O 1.87 -0.05 -0.41; O -0.29 0.71 -1.76; O 0.15 1.32 1.46; O -2.02 0.74 0.25; O 1.31 -1.33 1.84; Al -1.61 1.35 1.86; Al 2.76 -1.08 0.83; Al -0.26 -0.35 -3.22; O 0.17 -1.96 -2.72; La -3.29 -1.32 0.56; La 2.32 1.60 -2.22"}}}}, "doubts": ["Some of these results are doubtful; see the notes after them."], "notes_on_the_results": {"doubts": ["At charge 0 in cell 1, in r²SCAN, r²SCAN+rVV10, PBEsol, HSE06 and DD-PBE0, an electron lies in the film, away from the guest.", "At charge +1 in cell 1, in r²SCAN, r²SCAN+rVV10, PBEsol, HSE06 and DD-PBE0, much of the spin lies in the film, away from the guest.", "At charge +2 in cell 1, in r²SCAN, r²SCAN+rVV10, PBEsol and HSE06, much of the spin lies in the film, away from the guest.", "At charge +3, the cells' sites rank quite differently in PBEsol than in r²SCAN, so the mean there is probably too high, and its levels unsure."]}, "run_times": ["the guest's starting places, by geometry alone, 2 runs: 7 s each on 4 vCPUs (AMD EPYC 9755).", "relaxations with a learned potential, and not DFT, 24 runs (106 atoms): 7 to 20 s each on one shared H100.", "relaxations at each charge, in r²SCAN at the searches' cutoff, in our DFT code, 2 runs (106 atoms): 262 to 339 s each on one H100.", "relaxations at each charge, in r²SCAN at the searches' cutoff, in our DFT code, 13 runs (106 atoms): 188 to 5,218 s each on 4 vCPUs (AMD EPYC 9755).", "relaxations of the film with the guest taken out, in r²SCAN at the searches' cutoff, in our DFT code, 12 runs (105 atoms): 425 to 2,020 s each on 4 vCPUs (AMD EPYC 9755, AMD EPYC 9845).", "single points in r²SCAN, with the search for lower states, in our DFT code, 12 runs (105 atoms): 71 to 618 s each on 8 vCPUs (AMD EPYC 9755).", "single points in r²SCAN, then r²SCAN+rVV10, then PBEsol, with the search for lower states, in our DFT code, 14 runs (105 to 106 atoms): 85 to 721 s each on 8 vCPUs (AMD EPYC, AMD EPYC 9755, Intel Xeon).", "single points in HSE06, then DD-PBE0, with the search for lower states, in our DFT code, 2 runs (105 atoms): 16 to 19 s each on one H200.", "single points in HSE06, then DD-PBE0, with the search for lower states, in our DFT code, 12 runs (106 atoms): 23 to 51 s each on one H100.", "the free atom in r²SCAN, in our DFT code (1 atoms): 62 s on 8 vCPUs (AMD EPYC).", "the free atom in r²SCAN+rVV10, in our DFT code (1 atoms): 88 s on 8 vCPUs (AMD EPYC).", "the free atom in PBEsol, in our DFT code (1 atoms): 135 s on 8 vCPUs (AMD EPYC).", "the free atom in HSE06, in our DFT code (1 atoms): 79 s on 8 vCPUs (AMD EPYC).", "the free atom in DD-PBE0, in our DFT code (1 atoms): 145 s on 8 vCPUs (AMD EPYC 9755).", "the guest's own crystal, relaxed in r²SCAN, in our DFT code (1 atoms): 11 s on 8 vCPUs (AMD EPYC).", "the guest's own crystal, relaxed in r²SCAN+rVV10, in our DFT code (1 atoms): 13 s on 8 vCPUs (AMD EPYC).", "the guest's own crystal, relaxed in PBEsol, in our DFT code (1 atoms): 10 s on 8 vCPUs (AMD EPYC)."]}